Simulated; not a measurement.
{"formula": "NaSi", "space_group": "C2/c", "property": "point defect", "of": {"defect": "Al on Si's site", "site": ["Si", "8f", 0.0951, 0.4557, 0.8583]}, "method": {"name": "DD-RSH-CAM supercell at one k-point, with the atoms held where r²SCAN left them after a search in PBEsol, and corrected for its size", "program": "VASP 6.6.1, with our DFT code for the band gap and the permittivities, and pydefect 0.10.1 for the correction", "known_error": "Four deep acceptors' levels were 0.4 to 1.2 eV deeper than measured."}, "notes": ["Only the nearest neighbours are listed, so longer bonds may be left out.", "The remaining notes are on the crystal's structure and ground state.", "The gap in r²SCAN is typically 20 to 30% too narrow, by our tests."], "caution": "Some of these results are doubtful; see the notes after them.", "values": {"host_band_gap_eV": 1.85, "stable_charges": [1, 0, -1], "further_charges_may_be_stable": true, "transition_levels": [{"charges": "+1/0", "above_valence_band_eV": 0.34, "below_conduction_band_eV": 1.5}, {"charges": "0/-1", "above_valence_band_eV": 0.74, "below_conduction_band_eV": 1.1}]}, "structure": {"cell": {"a": 12.096, "b": 6.43, "c": 11.062, "beta": 118.26}, "sites": [["Na", "8f", 0.1348, 0.0907, 0.4563], ["Na", "8f", 0.1455, 0.3358, 0.1439], ["Si", "8f", 0.0644, 0.1973, 0.6912], ["Si", "8f", 0.0951, 0.4557, 0.8583]], "relaxed_in": "r²SCAN", "starting_structure": "a measured one from the Crystallography Open Database"}, "ground_state": {"method": "r²SCAN", "program": "our DFT code", "energy_above_hull_meV_per_atom": 0, "magnetic_order": "none"}, "notes_on_the_results": {"notes": ["Charges from +3 to −1 were calculated, in a supercell of 48 atoms whose images lie 11.1 Å apart. There, at one mean-value k-point, away from Γ, VASP relaxed 17 defect structures with PBEsol, and then, with r²SCAN, the best at each charge that the defect held. A relaxation stops, often at its first step in the second functional, once it is predicted to gain under 4 meV more in the first or 8 meV in the second, and that gain is counted. One that runs out of steps may have up to 50 meV left. The size correction (after Kumagai and Oba) uses a static permittivity of 12.3 to 16.2 by axis. Of two sites it is on the one that is lowest at a charge of −1, by 0.02 eV in PBEsol. Its other charges were started only there, and on another site its levels may differ.", "VASP then ran DD-RSH-CAM on five of the defect's structures and on the perfect cell, with the atoms held. Those are the states that were stable in r²SCAN or might become so, and the hybrid hasn't tested any other charge. The valence-band top is the perfect cell's highest level, moved by r²SCAN's step from its k-point to the true top, and the gap of 1.8 eV is DD-RSH-CAM's by our DFT code. DD-RSH-CAM's share of exact exchange falls from 100% at short range to 13% at long range, which is the inverse of the crystal's electronic permittivity, and is half way between at 0.4 Å.", "A charge of +2 isn't counted, since in r²SCAN the last carrier at +2 lies on the host, and is repelled by the defect.", "As the Fermi level rises through the gap, the defect's charge seems to go from +2 to +1, then 0, then −1. (+2/+1) isn't settled, and came out 0.20 eV above the valence-band top and 1.64 eV below the conduction-band bottom. (+1/0) lies 0.34 eV above the valence-band top and 1.50 eV below the conduction-band bottom. (0/−1) lies 0.74 eV above the valence-band top and 1.10 eV below the conduction-band bottom.", "Counting from the valence-band top, the study from r²SCAN's energies, in HSE06's gap of 1.7 eV, has (+2/+1) at 0.06 eV; (+1/0) unsettled at 0.07 eV; (0/−1) at 0.73 eV. That puts (+2/+1) 1.62 eV and (0/−1) 0.94 eV below HSE06's conduction-band bottom. That study's energy at a charge of 0 isn't plain r²SCAN's, whose self-interaction tends to spread a carrier. The trapped hole's energy is taken from its orbital, as calculated in the same structure without that carrier. Not all of that study's levels are settled.", "At a charge of −1, it has 3 Si at 2.49 to 2.56 Å and 1 Na at 3.01 Å, where Si had 3 Si at 2.38 to 2.41 Å and 1 Na at 3.02 Å. At a charge of 0, with one unpaired electron and 62% of the atoms' spin on two Si and one Al, it has 3 Si at 2.47 to 2.74 Å, where Si had 3 Si at 2.38 to 2.41 Å, and lies 0.3 Å off the site. At a charge of +1, it has 2 Si at 2.46 to 2.49 Å and 1 Na at 2.97 Å, where Si had 3 Si at 2.38 to 2.41 Å and 1 Na at 3.02 Å (of which 1 Si is now 3.35 Å away), and lies 0.9 Å off the site. At a charge of +2, with one unpaired electron and 73% of the atoms' spin on two Si, it has 4 Si at 2.55 to 2.75 Å and 3 Na at 3.01 to 3.06 Å, where Si had 3 Si at 2.38 to 2.41 Å and 2 Na at 3.02 to 3.05 Å (of which 1 Si is now 4.01 Å away), and lies 1.7 Å off the site, and one Si atom has moved 0.9 Å towards the defect's site.", "With self-interaction taken out, the study in r²SCAN traps a hole 0.73 eV from the valence-band top, at a charge of 0. Methods can differ by half an eV or more on such a carrier, even on one structure.", "That near the valence-band top, and at so high a charge, (+2/+1) may not lie in the gap at all, given the error of the correction for the cell's size."]}, "run_times": {"this_property": ["Our DFT code, r²SCAN DFPT permittivity and Born charges with their ground state (16 atoms, 48 k-points, further k-points of its own for the field's response): 62 s on 16 vCPUs (AMD EPYC).", "Our DFT code, RPA@r²SCAN dielectric matrix at one q-point with its ground state (16 atoms, 3 k-points, 1,580 empty bands, 150 eV screening cutoff): 26 s on 16 vCPUs (AMD EPYC).", "Our DFT code, DD-RSH-CAM single point (16 atoms, 60 k-points): 91 s on 32 vCPUs (Intel Xeon).", "Our DFT code, DD-RSH-CAM's screened stand-in single point with band energies (16 atoms, 60 k-points, bands at 4 k-points): 3.2 min on 32 vCPUs (Intel Xeon).", "Our DFT code, r²SCAN single point (16 atoms, 24 k-points): 5 s on 4 vCPUs (AMD EPYC).", "Our DFT code, HSE06 single point with band energies (16 atoms, 60 k-points, bands at 4 k-points): 2.6 min on 32 vCPUs (Intel Xeon).", "Our DFT code, r²SCAN single point with band energies (16 atoms, 60 k-points, bands at 4 k-points): 8 s on 4 vCPUs (AMD EPYC 9R45).", "Our DFT code, r²SCAN DFPT Γ-point phonons, permittivity and Born charges with their ground state (16 atoms, 48 k-points, further k-points of its own for the field's response): 78 s on 16 vCPUs (AMD EPYC).", "pydefect, finite-size charge corrections, 33 runs: 2 to 3 s each on 4 vCPUs, summing to 85 s.", "Its runs, timed or not, include those on the perfect crystal, and the semilocal search for the defect's structures."]}}